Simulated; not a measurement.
{"formula": "Na3POS3", "space_group": "Cmc2_1", "property": "piezoelectric response", "method": {"name": "r²SCAN, from the Berry phases and stresses of strained cells, the Born charges and the vibrations at Γ, at 0 K", "program": "dft", "known_error": "In our tests of r²SCAN on three crystals like wurtzite, d₃₃ was 2 to 20% from the measured one, and a soft crystal's coefficients, or those whose electrons' and atoms' parts largely cancel, can be much further off."}, "notes": ["The coefficients are the independent ones of one domain, in Voigt's notation, with x along a and y in the plane of a and b. e is for a held strain, and d for a free crystal. Both change sign in the inverted crystal.", "The remaining notes are on the crystal's structure and ground state.", "The gap in r²SCAN is typically 20 to 30% too narrow, by our tests."], "values": {"largest_longitudinal_e_C_per_m2": 0.34, "largest_longitudinal_d_pC_per_N": 9.1, "largest_shear_d_pC_per_N": 12.7, "size_of_hydrostatic_d_pC_per_N": 0.2, "largest_longitudinal_g_mV_m_per_N": 163, "largest_thickness_coupling_k2_percent": 3.9, "largest_shear_thickness_coupling_k2_percent": 4.6, "largest_clamped_film_e31f_C_per_m2": 0.3, "largest_harvesting_figure_GPa": 1.7, "e_C_per_m2": {"e15": 0.13, "e24": 0.13, "e31": 0.18, "e32": 0.15, "e33": -0.34}, "d_pC_per_N": {"d15": 7.8, "d24": 10.5, "d31": 5.2, "d32": 4.0, "d33": -9.1}, "elastic_constants_GPa": {"C11": 57.2, "C12": 14.7, "C13": 19.3, "C22": 55.4, "C23": 16.8, "C33": 56.1, "C44": 12.5, "C55": 16.3, "C66": 8.6}}, "structure": {"cell": {"a": 9.51, "b": 11.568, "c": 5.89}, "sites": [["Na", "4a", 0, 0.1293, 0], ["Na", "8b", 0.202, 0.3825, 0.0459], ["P", "4a", 0, 0.2942, 0.4355], ["O", "4a", 0, 0.3033, 0.1765], ["S", "4a", 0, 0.1199, 0.5208], ["S", "8b", 0.1792, 0.3674, 0.5626]], "relaxed_in": "r²SCAN", "starting_structure": "a measured one from the Crystallography Open Database"}, "ground_state": {"method": "r²SCAN", "program": "dft", "energy_above_hull_meV_per_atom": 0, "magnetic_order": "none"}, "notes_on_the_results": {"notes": ["The longitudinal e is largest in size along c, at −0.34 C/m². Of that, +0.20 comes from the electrons with the atoms held, and −0.54 from the atoms' shifts, to which the vibration at 1034 cm⁻¹ (65% O and 35% P, by kinetic energy) gives −0.32.", "A plate's most nearly longitudinal thickness vibration has a coupling k² of up to 3.9%, with the plate's normal along c. Along it, the static permittivity with the cell held is 5.8, and the stiffness against stretching is 56 GPa. A shear thickness vibration's k² is up to 4.6%, with the normal along (x, y, z) = (0.36, 0.43, 0.83). Its motion is along (x, y, z) = (0.61, 0.64, −0.47), with an e of 0.21 C/m² in size and a stiffness at zero field of 15.6 GPa. The static permittivity along that normal is 6.7.", "In a film that its substrate holds in the plane, the transverse coefficient e₃₁,f, which is the charge on its faces for a stretch in the plane, is up to 0.30 C/m² in size, with the film's normal along c. With that normal, e₃₁,f is +0.30 C/m² for a stretch along (x, y, z) = (1.00, 0.00, 0.00), against +0.25 for one across that. Of the +0.30, −0.18 comes from the electrons with the atoms held, and +0.48 from the atoms' shifts. The harvesting figure e₃₁,f²/ε is up to 1.7 GPa, with the normal along c, where the film's relative permittivity is 6.0.", "In size, the largest longitudinal d is 9.1 pC/N, along c. The largest voltage coefficient g of a plate with electrodes on its faces, which is d over the free crystal's permittivity, both along its normal, is 163 mV m/N, along c. The largest shear coefficient of any cut is 12.7 pC/N in size, with the field along (x, y, z) = (0.52, 0.00, 0.85), and the shear in a plane that contains the field. The hydrostatic coefficient, which is the polarisation that an equal pressure on all sides gives, is 0.2 pC/N in size. For a field along the polar axis, in whichever sense gives the larger result, the least of the three principal strain coefficients is −5.2 pC/N."]}, "run_times": {"this_property": ["r²SCAN DFPT Γ-point phonons, permittivity and Born charges with their ground state (16 atoms, 32 k-points, further k-points of its own for the field's response): 33 s on 16 vCPUs (AMD EPYC).", "r²SCAN single point with Berry-phase polarisation, 7 runs (16 atoms, 80 k-points): 31 to 69 s each on 4 vCPUs (Intel Xeon), summing to 4.7 min.", "Together these used 27 vCPU-minutes."]}}